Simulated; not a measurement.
{"property": "capture of carriers at a defect's level", "host": "crystalline InGaZnO₄, with Ga and Zn ordered in rows", "formula": "InGaZnO4", "space_group": "P2/m", "defect": "Al on a site of Ga next to N on a site of O", "symbol": "Al_Ga–N_O", "level": "(+1/0)", "lies_on": "site 3 of O's 4 kinds (2 Ga and 2 Zn at a mean 2.03 Å in the crystal)", "method": "Every value is calculated by DFT, and not measured, in our plane-wave PAW DFT code. Each is under its method's name: the screened hybrid HSE06; DD-r²SCAN, which is r²SCAN with a share of 1/ε∞ = 0.247 of unscreened exact exchange; the middle-range hybrid HISS; or plain r²SCAN, whose gap is too narrow. The cell has 168 sites, on r²SCAN's lattice, with one mean-value k-point and smooth cutoffs centred on 510 eV (HSE06 and HISS) and 540 eV (DD-r²SCAN and r²SCAN). Each charge's start came from a search of many sites, shapes and spins in r²SCAN and HSE06, on an earlier build. HSE06 relaxed those starts. To find two states that a downhill path joins, one charge's structure is then given the other charge and relaxed. Each method relaxed both states at those spins, and followed each along the line through the minima, with closed shells kept unpolarised. Lower electronic states were searched for at both minima's structures, and not at the other points. The points take a looser SCF tolerance than the default, which moved a test's energy by under 0.2 meV. Where the carrier leaves its orbital on the defect, the difference of the two curves is extended as a straight line. Levels have Kumagai and Oba's correction (Phys. Rev. B 89, 195205), and count from that method's own band edges. The ions beyond the cell are added, as a second vibration that a point charge displaces, to the relaxation energies, Huang–Rhys factors, light, barriers and cross-sections. Cross-sections follow Alkauskas, Yan and Van de Walle (Phys. Rev. B 90, 075202), on each method's anharmonic curves. All take HSE06's electron–phonon coupling with the bands within 26 meV of the edge, uncorrected for the cell's charge, and a point charge's Sommerfeld factor at HSE06's harmonic mean mass. That analysis is by our own code. There is no spin–orbit coupling, dispersion term, vibrational entropy or narrowing of the gap by vibrations.", "lab_check": {"result": "This kind missed most of the marks that were set before it was compared with measurements. Only its levels passed. The figures are HSE06's, mostly for Si, Ge and GaN, and no gate oxide or silicon nitride was checked.", "levels": "Passed in HSE06 and DD-r²SCAN, and missed in the other two. 55 of 57 were found, and missed by 0.13 eV on average (10% of the gap), and by up to 0.67. DD-r²SCAN's missed by 0.13, HISS's by 0.18 and r²SCAN's by 0.28. Differences within a host missed by 0.14 eV, which is 90% of their mean size, though those over 0.2 eV had the right sign in 93% of pairs. The only three in oxides (Ga₂O₃ and ZnO) were all about 0.4 eV too shallow (34 to 71% of their depth). HSE06's gaps of GaN and AlN are 8% too narrow, and the other hybrids' 5 to 16% too wide. Oxides' gaps may be further off.", "relaxation_energies": "Missed. 20 were too large by 0.17 eV on average (53% of the measured mean), as an offset and not a factor, and the other hybrids' were larger still. In GaN about 0.07 eV of that comes from how the measured ones are defined. Changes within a host were good to 28%, and those over 0.1 eV had the right sign in 96% of pairs. Ten phonon energies were 37% too low, largely as they leave out the ions beyond the cell.", "light": "Missed. All 16 energies were too low, by 0.45 eV on average (17%; DD-r²SCAN's missed by 12% and HISS's by 11%) and by up to 1.3 in ZnO, though changes over 0.2 eV within a host all had the right sign. Ten widths in GaN were within 11% on average, but their order was unreliable.", "cross_sections": "Missed badly. 30 of 44 got a value. The 16 that release under three times their relaxation energy were off by a median factor of 10, and by up to 10⁵. The other 14 were off by a median factor of about 6,000, and by up to 10¹⁰ or more, nearly all too low, as were all 7 at attractive centres.", "barriers": "Missed. The cross-sections' own had a value for only 11, which missed by 0.02 eV on average, or as much as their size. Of the 16 classical barriers on the curves, 8 were under 0.1 eV, and the rest were 0.12 to 2.3 eV. So a high barrier or a small cross-section here doesn't show that the real capture is slow."}, "known_error": "A random sample, of 69 levels of 25 defects, was repeated in HSE06 in a cell about twice as large, at one k-point. In gaps over 2 eV the levels moved by 0.3% of the gap on average, the relaxation energies by 1.5% of their mean and the barriers by 5% of theirs. In narrower gaps those were 1.3%, 7% and 27%, the last mostly in a few cases. Cross-sections typically moved under twofold, but at worst by over 10⁵ (in Ge). By the later, fuller set of those repeats, about one in nine distances between the minima, and one in seven Huang–Rhys factors, moved by 10% or more. Searching 26 crossings in all coordinates changed their barriers by about 20% of their mean, and lowered 5 by over 0.1 eV. In a small cell, VASP's HSE06 repeated 172 sums of the two relaxation energies to 0.3% of their mean in the wider gaps, and to 0.5% in the narrower. In one more it ended in another electronic state, and was 55% higher. A barrier that rests on an extended curve is rough. Searching 61 defects again, with three times the random moves, found a lower state at 7 of their 183 stable charges (4%).", "definitions": "Q is the mass-weighted distance along the straight line from the higher charge's minimum (x = 0) to the lower's (x = 1). A charge's relaxation energy is its energy at the other's structure above its own minimum. Its phonon energy is from the cell's curvature along Q about that minimum, and its Huang–Rhys factor counts the phonons in its relaxation. A barrier on the curves is the least classical energy at which the two states meet, with the carrier at its band's edge. Tunnelling or a crossing off the line can make a real activation energy far lower, and a repulsive centre's field adds to it. Marcus's is (released − λ)²/4λ, for the mean relaxation energy λ, where the two are within twofold. A capture is inverted if it releases more than the final charge's relaxation energy. Light's energies are vertical ones, between the level and that band's edge. They're given where they lie in the gap and both charges keep the carrier on the defect, and don't show that it glows. A width is at half height, for a Gaussian. It takes one vibration along the line for all those in the cell, and so is narrower than they would give wherever soft and stiff ones both take part. A cross-section is for direct capture by many phonons alone, into one final structure, and is the coefficient over √(3kT/m), with the density-of-states mass. It leaves out capture through excited or hydrogen-like states, other vibrations, Auger capture and light, so a real one can be far larger. The carrier is taken to be in its band, though many oxides trap holes by themselves. A host's atom between the sites, with an empty site beside it, has sometimes just swung aside by about 1 Å, with its bonds whole. A small v is a vacancy.", "notes_with_values_in_HSE06_unless_they_name_another_method": ["Some of these results are doubtful; see the notes after them."], "band_gap_eV": {"HSE06": 3.02, "DD-r²SCAN": 4.08, "HISS": 4.04, "r²SCAN": 1.79}, "level_above_valence_band_eV": {"HSE06": -0.04, "DD-r²SCAN": 1.27, "HISS": 1.41, "r²SCAN": -0.39}, "distance_between_the_minima_u½Å": {"HSE06": 1.55, "DD-r²SCAN": 6.33, "HISS": 6.53, "r²SCAN": 1.85}, "longest_move_of_an_atom_Å": {"HSE06": 0.09, "DD-r²SCAN": 0.98, "HISS": 1.01, "r²SCAN": 0.15}, "part_of_each_relaxation_energy_from_ions_beyond_the_cell_eV": 0.26, "states": [{"charge": 1, "net_spin_μB": 0, "structure_in_HSE06": "One N lies on a 4-fold site of O, with 1 Al at 1.92 Å, 1 Ga at 1.99 Å, 2 Zn at 2.05 to 2.48 Å and 1 O at 2.56 Å. One Al lies on a 5-fold site of Ga, with 4 O at 1.79 to 2.02 Å and 1 N at 1.92 Å. Those two atoms are 1.92 Å apart.", "relaxation_energy_eV": {"HSE06": 0.57, "DD-r²SCAN": 1.64, "HISS": 1.96, "r²SCAN": 0.41}, "phonon_energy_meV": {"HSE06": 34, "DD-r²SCAN": 52, "HISS": 57, "r²SCAN": 21}, "Huang_Rhys_factor": {"HSE06": 13.0, "DD-r²SCAN": 30.0, "HISS": 34.0, "r²SCAN": 11.0}}, {"charge": 0, "net_spin_μB": 1, "structure_in_HSE06": "One N lies on a 4-fold site of O, with 1 Al at 1.89 Å, 1 Ga at 1.92 Å and 1 Zn at 1.98 Å. One Al lies on a 5-fold site of Ga, with 4 O at 1.80 to 2.09 Å and 1 N at 1.89 Å. Those two atoms are 1.89 Å apart.", "relaxation_is_a_rough_one_from_an_extended_curve_in": "DD-r²SCAN and HISS", "relaxation_energy_eV": {"HSE06": 0.69, "DD-r²SCAN": 4.76, "HISS": 5.03, "r²SCAN": 0.46}, "phonon_energy_meV": {"HSE06": 39, "DD-r²SCAN": 41, "HISS": 41, "r²SCAN": 22}, "Huang_Rhys_factor": {"HSE06": 15.0, "DD-r²SCAN": 110.0, "HISS": 120.0, "r²SCAN": 13.0}}], "electron_capture": {"reaction": "Al_Ga–N_O(+1) + e⁻ → Al_Ga–N_O(0)", "centre": "attractive", "energy_released_eV": {"HSE06": 3.06, "DD-r²SCAN": 2.81, "HISS": 2.63, "r²SCAN": 2.18}, "Marcus's_barrier_eV": {"HSE06": 2.33, "r²SCAN": 1.74}, "emitted_light_eV": {"HSE06": 2.37, "r²SCAN": 1.72}, "its_width_at_0_K_eV": {"HSE06": 0.45, "r²SCAN": 0.36}, "doubts_on_the_cross_section": "In HSE06 the capture releases over three times its relaxation energy, where one vibration gives far too little, and other routes usually take over. The coupling along the line is very weak, as it is where symmetry forbids it, so other vibrations, or a band just past the edge, may carry the capture. An attractive centre often captures much faster through its hydrogen-like states.", "direct_multiphonon_cross_section_at_300_K_cm²": {"HSE06": "under 1e-24", "r²SCAN": "under 1e-24"}, "in_HSE06": {"coupling_eV_per_u½Å": 0.0024, "coupling_taken_at": "Al_Ga–N_O(+1)", "Sommerfeld_factor_at_300_K": 6.9}}, "hole_capture": {"reaction": "Al_Ga–N_O(0) + h⁺ → Al_Ga–N_O(+1)", "centre": "neutral", "energy_released_eV": {"HSE06": -0.04, "DD-r²SCAN": 1.27, "HISS": 1.41, "r²SCAN": -0.39}, "Marcus's_barrier_eV": {"HSE06": 0.18, "r²SCAN": 0.39}, "absorbed_light_that_frees_the_carrier_eV": {"HSE06": 0.65, "r²SCAN": 0.07}, "direct_multiphonon_cross_section_at_300_K_cm²": {"HSE06": 2.4e-18}, "in_HSE06": {"coupling_eV_per_u½Å": 0.02, "coupling_taken_at": "Al_Ga–N_O(+1)", "Sommerfeld_factor_at_300_K": 1.0, "coefficient_at_300_K_cm³_per_s": 2e-11, "cross_section_cm²": {"150 K": 5.6e-20, "450 K": 1.2e-17}, "its_activation_energy_near_300_K_eV": 0.12}}, "agreement_between_methods": {"the_level_lies": {"outside the gap": "HSE06 and r²SCAN", "in the gap's lower half": "DD-r²SCAN and HISS"}, "the_lower_barrier_on_the_curves_is": {"the hole's": "HSE06, DD-r²SCAN, HISS and r²SCAN"}, "the_electron's_capture_is": {"inverted": "HSE06 and r²SCAN", "not inverted": "DD-r²SCAN and HISS"}, "the_hole's_capture_is": {"not inverted": "HSE06, DD-r²SCAN, HISS and r²SCAN"}, "range_of_λ_among_the_hybrids_as_percent_of_its_mean": 117}, "atoms_in_HSE06": {"orbital_that_takes_the_carrier": "By Löwdin's projections at x = 0.5 and one k-point, which can make like atoms differ, it has 61% on N1 (mostly p), 6% on O4 (mostly p) and 5% on O3 (mostly p), and 2% on the half of the atoms that is furthest from the defect.", "bonds_and_near_distances_that_change_most_Å_from_+1_to_0": ["Ga1–N1 1.991 → 1.917", "O3–In2 2.313 → 2.239", "Zn1–N1 2.050 → 1.980", "O4–Al1 2.021 → 2.089", "In1–O3 2.280 → 2.218", "O5–Ga1 2.136 → 2.195"], "columns": "atom | place at x = 0, in Å from the defect's middle | move to x = 1, in Å | moments at x = 0 and 1, in μB | Bader charges likewise", "nearest_atoms": ["N1 | -0.82 0.50 -0.07 | -0.04 0.00 0.03 | 0.00 0.73 | -1.06 -1.38", "Al1 | 0.82 -0.50 0.07 | -0.06 0.04 0.02 | 0.00 0.02 | 2.56 2.56", "O1 | 2.31 0.44 -0.20 | -0.02 0.00 0.01 | 0.00 0.00 | -1.48 -1.48", "O2 | 0.79 -2.30 -0.10 | -0.01 0.02 0.01 | 0.00 0.00 | -1.48 -1.48", "O3 | 0.65 -0.42 1.92 | 0.06 -0.03 0.06 | 0.00 0.03 | -1.40 -1.44", "Ga1 | -0.93 2.48 0.10 | 0.00 -0.07 0.00 | 0.00 0.02 | 1.95 1.93", "O4 | 0.67 -0.40 -1.95 | 0.04 -0.02 -0.06 | 0.00 0.04 | -1.34 -1.39", "Zn1 | -2.61 -0.47 0.13 | 0.02 0.02 0.01 | 0.00 0.02 | 1.33 1.31", "Zn2 | -1.01 0.47 -2.54 | 0.03 0.01 0.01 | 0.00 0.03 | 1.34 1.34", "O5 | -0.91 2.36 -2.03 | 0.00 0.03 -0.06 | 0.00 0.03 | -1.29 -1.33", "O6 | -0.95 2.39 2.02 | 0.01 0.03 0.03 | 0.00 0.02 | -1.31 -1.33", "In1 | 0.69 -2.36 3.12 | 0.01 0.01 0.00 | 0.00 0.00 | 1.98 1.98", "In2 | 2.38 0.53 3.13 | -0.01 -0.02 0.00 | 0.00 0.00 | 1.98 1.98"]}, "curves_in_HSE06": {"columns": "x | Q in u½Å | the cell's energy in eV above its own minimum, of Al_Ga–N_O(+1) | of Al_Ga–N_O(0). Brackets mark a point that the curve leaves out, as one charge's electrons are changing their state there or before it, and a dash one that wasn't obtained.", "points": ["-2.77 | -4.30 | 2.598 | 5.699", "-2.04 | -3.16 | 1.401 | 3.793", "-1.34 | -2.08 | 0.604 | 2.296", "-0.66 | -1.02 | 0.144 | 1.170", "0.00 | 0.00 | 0.000 | 0.431", "0.25 | 0.39 | 0.020 | 0.243", "0.50 | 0.78 | 0.080 | 0.109", "0.75 | 1.16 | 0.179 | 0.027", "1.00 | 1.55 | 0.314 | 0.000", "1.57 | 2.43 | 0.745 | 0.142", "2.16 | 3.36 | (1.349) | 0.604", "2.76 | 4.29 | (2.106) | 1.403", "3.39 | 5.27 | – | 2.600"]}, "host_crystal": {"primitive_cell_Å": ["6.6346 0.0248 0.0275", "-1.6479 2.8543 0.0000", "1.6985 0.9806 8.6074"], "supercell_matrix": [[-2, -3, 1], [0, 3, -1], [-1, -3, -1]], "nearest_image_Å": 13.2, "means_over_directions_in_r²SCAN": {"optical_permittivity": 4.05, "static_permittivity": 11.9, "mean_longitudinal_optical_phonon_meV": 70}, "masses_of_one_band_and_valley_in_HSE06": {"electron": {"density_of_states": 0.25, "harmonic_mean": 0.25}, "hole": {"density_of_states": 2.1, "harmonic_mean": 1.7}}}, "notes_on_the_results": {"notes_with_values_in_HSE06_unless_they_name_another_method": ["This Al_Ga–N_O(+1) lies 1.00 eV above the lowest that was found at that charge, and so is metastable. The level between the two charges' lowest states is at 0.95 eV from the valence band's edge.", "Al_Ga–N_O(+1) is never the lowest charge (a negative U), by at least 0.17 eV: +2 and 0 are equal at 1.12 eV from the valence band's edge, though their lowest states and its own aren't all on one kind of site.", "At its own structure Al_Ga–N_O(+1) has a lower electronic state than the one whose values are given: by 0.20 eV in HSE06 (net spin 2 μB) and 0.11 eV in r²SCAN (net spin 0 μB).", "At the other charge's structure Al_Ga–N_O(+1) has a lower electronic state than the one whose values are given: by 0.32 eV in HSE06 (net spin 2 μB), 0.48 eV in DD-r²SCAN (net spin 2 μB), 0.42 eV in HISS (net spin 2 μB) and 0.36 eV in r²SCAN (net spin 2 μB).", "In the search for starts this pair at 0 lay above its separated parts at every Fermi level, so there it isn't bound, and would last only while they can't move.", "In HSE06 and r²SCAN the level lies outside the gap, so one of the two charges would give up its carrier to a band.", "In DD-r²SCAN and HISS an atom ended over 0.25 Å from its start, so the values are for another structure than HSE06's.", "In DD-r²SCAN and HISS an atom moves by over 0.6 Å, so one straight vibration describes the change only roughly."]}, "run_times": ["HSE06 relaxation and search for lower electronic states in our DFT code, 4 runs (168 atoms): 25 to 152 s each on one H100.", "HSE06 in our DFT code: both charges' relaxations, the points of both curves, and the searches for lower electronic states (168 atoms): 370 s on one H100.", "HSE06 relaxation of the perfect supercell, and band edges in the primitive cell, in our DFT code (168 atoms): 20 s on one H200.", "HSE06 electron–phonon couplings with the band edges in our DFT code (168 atoms): 72 s on one H100.", "DD-r²SCAN in our DFT code: both charges' relaxations, the points of both curves, and the searches for lower electronic states (168 atoms): 383 s on one H100.", "DD-r²SCAN relaxation of the perfect supercell, and band edges in the primitive cell, in our DFT code (168 atoms): 27 s on one H200.", "HISS in our DFT code: both charges' relaxations, the points of both curves, and the searches for lower electronic states (168 atoms): 412 s on one H100.", "HISS relaxation of the perfect supercell, and band edges in the primitive cell, in our DFT code (168 atoms): 41 s on one H200.", "r²SCAN in our DFT code: both charges' relaxations, the points of both curves, and the searches for lower electronic states (168 atoms): 2,243 s on 32 vCPUs (AMD EPYC 9755).", "r²SCAN relaxation of the perfect supercell, and band edges in the primitive cell, in our DFT code (168 atoms): 18 s on 32 vCPUs (AMD EPYC)."]}